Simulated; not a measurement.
{"formula": "K2CuAs", "space_group": "Cmcm", "property": "electric field gradients and quadrupole couplings", "method": {"name": "r²SCAN+rVV10", "program": "dft", "known_error": "In our tests on 74 crystals, 83 quadrupole couplings of various elements lay typically 10% from the measured ones, and within 25% four times in five, though small ones can be far off."}, "notes": ["The gradients are for atoms at rest. Vzz is the tensor's principal value of largest size. A coupling is the size of eQVzz/h, for the isotope's tabulated quadrupole moment Q (Stone, IAEA, INDC(NDS)-0833, 2021).", "The remaining notes are on the crystal's structure and ground state.", "The gap in r²SCAN+rVV10 is typically 20 to 30% too narrow, by our tests."], "values": {"sites": {"K": {"Vzz_1e21_V_per_m2": -1.19, "asymmetry": 0.05, "isotope": "39K", "quadrupole_coupling_size_MHz": 1.74, "highest_NQR_line_MHz": 0.868}, "Cu": {"Vzz_1e21_V_per_m2": -8.86, "asymmetry": 0.04, "Vzz_axis": "towards a neighbouring As", "isotope": "63Cu", "quadrupole_coupling_size_MHz": 47.1, "highest_NQR_line_MHz": 23.6}, "As": {"Vzz_1e21_V_per_m2": 1.21, "asymmetry": 0.61, "isotope": "75As", "quadrupole_coupling_size_MHz": 9.06, "highest_NQR_line_MHz": 4.8}}}, "structure": {"cell": {"a": 9.944, "b": 7.527, "c": 5.786}, "sites": [["K", "8g", 0.169, 0.3544, 0.25], ["Cu", "4a", 0, 0, 0], ["As", "4c", 0, 0.7589, 0.25]], "relaxed_in": "r²SCAN+rVV10", "starting_structure": "a calculated one from the Materials Project"}, "ground_state": {"method": "r²SCAN+rVV10", "program": "dft", "energy_above_hull_meV_per_atom": 0, "magnetic_order": "none"}, "notes_on_the_results": {"notes": ["Among the atoms of Cu, Vzz lies along 2 different directions.", "By Löwdin's projections, Cu's d orbitals hold 9.81 electrons, and dxy + dx²−y² − (dxz + dyz)/2 − dz² is +0.13, with z along the axis of Vzz. These counts move charge from anions to cations, so they compare only between sites with like neighbours, and to about 0.03 electron. A positive imbalance makes Vzz more positive, but uneven p orbitals, which aren't counted, often outweigh it."]}, "run_times": {"this_property": ["r²SCAN+rVV10 single point with electric field gradients (8 atoms, 180 k-points): 14 s on 4 vCPUs (AMD EPYC).", "r²SCAN+rVV10 single point (8 atoms, 180 k-points): 18 s on 4 vCPUs (AMD EPYC).", "Together these used 2.1 vCPU-minutes."]}}